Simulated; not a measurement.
{"formula": "NiPd4Zn", "space_group": "P4/mmm", "property": "relaxed structure and formation energy", "method": {"name": "r²SCAN", "program": "dft", "known_error": "On magnetic metals in our tests, it missed measured formation enthalpies by 0.08 eV per atom and volumes by 2% on average. Its competing phases and elements may have used any of our builds. Put on one zero, their energies agreed within 0.13 meV per atom in nine of ten, but about one magnetic run in fifty ended in another state."}, "notes": ["A learned potential took the relaxation's first steps, and DFT finished it. No distortion of lower symmetry was looked for, except any that an order of spins or orbitals brings, so the crystal may be unstable against one.", "The hull is built from a list of measured and predicted phases of these elements, in the same method. Most of those were relaxed by a learned potential and then loosely by DFT, which in a few left the potential's cell as it was.", "In our tests the cohesive energies of 22 transition metals missed by 0.4 eV per atom on average, and a compound carries its elements' errors in proportion.", "The states at the Fermi level are averaged over about 0.1 eV.", "A label such as Pd1 counts that element's sites, in the structure's order.", "The formation energy is relative to ferromagnetic fcc Ni, fcc Pd (ferromagnetic in r²SCAN, unlike the real metal; the moments lower that metal by about 10 meV per Pd atom) and hcp Zn.", "Our list of phases has no other structure of this formula, so none was compared.", "r²SCAN can give a metal moments that are too large, or that the real one lacks, and can choose the wrong order."], "caution": "Some of these results are doubtful; see the notes after them.", "structure": {"cell": {"a": 2.825, "c": 10.477}, "sites": [["Ni", "1a", 0, 0, 0], ["Pd", "2g", 0, 0, 0.342], ["Pd", "2h", 0.5, 0.5, 0.1536], ["Zn", "1d", 0.5, 0.5, 0.5]], "relaxed_in": "r²SCAN", "before_relaxation": {"source": "a calculated one from the Alexandria database", "space_group": "P4/mmm", "cell": {"a": 2.847, "c": 10.69}, "sites": [["Ni", "1a", 0, 0, 0], ["Pd", "2g", 0, 0, 0.3408], ["Pd", "2h", 0.5, 0.5, 0.1539], ["Zn", "1d", 0.5, 0.5, 0.5]]}}, "values": {"formation_energy_eV_per_atom": -0.234, "energy_above_hull_meV_per_atom": 16, "cohesive_energy_eV_per_atom": 3.99, "band_gap_eV": 0.0, "states_at_fermi_level_per_eV_per_atom": 0.56, "unenhanced_sommerfeld_coefficient_mJ_per_K2_per_mol_of_atoms": 1.32, "density_g_per_cm3": 10.92, "volume_Å3_per_atom": 13.94, "magnetic_order": "antiferromagnetic", "kind_of_order_is_decided_in_this_method": false, "net_moment_μB_per_formula_unit": 0.0, "dimensions_of_bonding": 3, "is_polar": false, "nearest_neighbours_Å": {"Ni–Pd": 2.56, "Pd–Zn": 2.59}, "neighbours": {"Ni": "8 Pd at 2.56 Å and 4 Ni at 2.82 Å [cuboctahedron]", "Pd1": "4 Zn at 2.59 Å and 8 Pd (4 at 2.81 and 4 at 2.82 Å) [cuboctahedron]", "Pd2": "4 Ni at 2.56 Å and 8 Pd (4 at 2.81 and 4 at 2.82 Å)", "Zn": "8 Pd at 2.59 Å and 4 Zn at 2.82 Å [cuboctahedron]"}, "lowest_mixture_of_other_formulas": [{"formula": "Pd2Zn", "space_group": "Pnma", "share_of_atoms": 0.5, "formation_energy_eV_per_atom": -0.48, "structure_is_from": "the Materials Project"}, {"formula": "NiPd3", "space_group": "P4/mmm", "share_of_atoms": 0.444, "formation_energy_eV_per_atom": -0.023, "structure_is_by_analogy": true}, {"formula": "Ni", "share_of_atoms": 0.056}], "energy_above_that_mixture_meV_per_atom": 16}, "notes_on_the_results": {"notes": ["The magnetic order is undecided, since the lowest states are too close to rank with confidence."]}, "run_times": {"relaxation_and_ground_state": ["The learned potential PET-OMat, first guess at the structure, which DFT may not use (6 atoms): 10 s on 4 vCPUs (AMD EPYC).", "r²SCAN single point, 7 runs: from 8 s (6 atoms, 128 k-points, spin-polarised) to 24 s (12 atoms, 256 k-points, spin-polarised, light settings) on 4 vCPUs (AMD EPYC), summing to 1.9 min.", "r²SCAN single point, 6 runs (spin-polarised): from 12 s (12 atoms, 256 k-points, light settings) to 39 s (24 atoms, 128 k-points, light settings) on 16 vCPUs (AMD EPYC), summing to 2.3 min.", "r²SCAN relaxation, 2 runs (6 atoms, spin-polarised): 9 s (484 k-points, 5 steps) and 14 s (1,296 k-points, 4 steps) on 16 vCPUs (AMD EPYC).", "r²SCAN single point (12 atoms, 256 k-points, spin-polarised, light settings): 49 s on 4 vCPUs (AMD EPYC).", "r²SCAN single point with band energies (12 atoms, 648 k-points, bands at 155 k-points, spin-polarised): 19 s on 16 vCPUs (AMD EPYC).", "Together these used 60 vCPU-minutes."]}}